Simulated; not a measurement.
{"formula": "K2SrP4O12", "space_group": "I-4", "property": "band gap under pressure", "method": {"name": "r²SCAN, from cells of slightly less and more volume with the shape and atoms relaxed, at 0 K", "program": "dft", "known_error": "In our tests of r²SCAN on nine mostly stiff crystals without moments, the gap's dE/d ln V was on average 1.0 eV from the measured one and its dE/dP 7 meV per GPa, though a soft crystal's error per GPa can be many times that."}, "notes": ["The remaining notes are on the crystal's structure and ground state.", "The gap in r²SCAN is typically 20 to 30% too narrow, by our tests."], "values": {"gap_slope_with_pressure_meV_per_GPa": 113, "gap_slope_with_log_volume_eV": -3.22, "least_direct_gap_slope_with_log_volume_eV": -2.85, "hydrostatic_bulk_modulus_GPa": 28.5}, "structure": {"cell": {"a": 7.441, "c": 10.166}, "sites": [["K", "4e", 0, 0, 0.1738], ["Sr", "2c", 0, 0.5, 0.25], ["P", "8g", 0.1585, 0.2193, 0.5338], ["O", "8g", 0.0535, 0.8045, 0.565], ["O", "8g", 0.1135, 0.6926, 0.0416], ["O", "8g", 0.1888, 0.752, 0.337]], "relaxed_in": "r²SCAN", "starting_structure": "a measured one from the Crystallography Open Database"}, "ground_state": {"method": "r²SCAN", "program": "dft", "energy_above_hull_meV_per_atom": 0, "band_gap_eV": 6.55, "magnetic_order": "none"}, "notes_on_the_results": {"notes": ["With 2% less and more volume (steps of 0.02 in ln V), and the shape and atoms relaxed, the pressure changes by +0.60 and −0.54 GPa, which is a bulk modulus of 28.5 GPa. Each 1% of volume changes a by 0.35% and c by 0.31%.", "The r²SCAN gap changes by +64 meV when squeezed and by −65 meV when stretched, so dE/d ln V is −3.22 eV and dE/dP is 112.8 meV per GPa.", "The least direct gap changes by +57 meV when squeezed and by −57 meV when stretched, so its dE/d ln V is −2.85 eV and its dE/dP is 100.0 meV per GPa."]}, "run_times": {"this_property": ["r²SCAN relaxation in a fixed cell, 5 runs (19 atoms, 5×5×5 k-mesh): from 11 s (2 steps) to 24 s (7 steps) on 16 vCPUs (AMD EPYC), summing to 82 s.", "r²SCAN single point with band energies, 3 runs (19 atoms, bands at 15 k-points): from 17 s to 22 s (both of those: 45 k-points) on 4 vCPUs (AMD EPYC), summing to 59 s.", "Together these used 26 vCPU-minutes."]}}